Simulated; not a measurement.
{"pair": "Na–W", "atomic_numbers": [11, 74], "series": ["Short-range repulsion between Na and another atom", "Short-range repulsion between W and another atom"], "about": "The energy of two neutral atoms as they're pushed together, over that of the separate atoms in the same method. It sets how an ion scatters and slows in plasma etching, sputtering and implantation. Each value is that of the lowest electronic state found with the nuclei at rest. A real collision can be too fast to stay in that state, and can eject electrons, and in a solid the neighbours change the last few eV.", "method": "All-electron calculations in PySCF, spin-unrestricted, with scalar relativity (spin-free X2C), Gaussian nuclei, density fitting and no spin–orbit coupling. The basis is Dyall's uncontracted all-electron triple-zeta one, to which we added even-tempered diffuse functions, and d and f functions in its gaps. It has no counterpoise correction. Of the functionals, r²SCAN is the main one, and only ωB97M-V has a term for dispersion.", "search": "At each distance r²SCAN searched the spins and the numbers of filled σ, π, δ and φ orbitals, in the like double-zeta basis, with real orbitals and the symmetry C2v. It moved one electron at a time, tried the neighbouring distances' configurations and orbitals, and tried opposite spins on the two atoms. The other methods ranked up to twelve of its configurations within 2 eV of its lowest, in that basis. Its own lowest few and each of theirs were then run in the triple-zeta basis, where each method gives its lowest. They all start from r²SCAN's orbitals, so they can miss a state that it puts higher or lacks, as where Hartree–Fock would part the two spins further, or slide into another of the same symmetry. No solution's stability was tested, so one may be a saddle point, and too high. For each free atom, up to eight within 2 eV were run in every method. A d-block atom was also run from every high-spin filling of its s and d orbitals, and of their hybrids. Under about 100 eV, Hartree–Fock then made a like search of its own for the pair, and gives the lower of its two results. MP2 and CCSD(T) weren't run on that search's states.", "correlated_methods": "CCSD(T) is unrestricted MP2 in the triple-zeta basis, plus the difference between CCSD(T) and MP2 in the double-zeta one, without its highest empty orbitals. For the pair it's the lowest over the configurations that are lowest in r²SCAN, ωB97M-V or MP2. A run with an amplitude over 0.6 has broken down, and isn't counted, for the pair or for an atom. CCSD(T) also needs the same Hartree–Fock determinant in both bases. So under 100 eV it isn't given where a jump in the difference between their MP2 correlation energies suggests otherwise, as at about 0.2% of points. MP2 and CCSD(T) correlate the outer 37 of the 85 electrons, and are given only at distances where a gap still lies between those and the rest. In MP2 tests of four heavy pairs that freeze shallow shells, that raised the repulsion by up to 4% at 20 to 110 eV, and by up to 16% at a few eV.", "formulas": "ZBL, Kr–C and Molière aren't calculations of this pair. They're the general screened Coulomb formulas that simulators of sputtering and implantation use, with the last two on Firsov's screening length, as in SDTrimSP's manual (Mutzke et al., report IPP 2019-02).", "numerical_checks": "A sample of 89 pairs was searched again, about twice as widely. Atoms with open d shells are the hardest to search, and there is one such atom in 39 of those pairs, and two in 14. Of the sample's 1845 distances, the second search was over 0.05 eV lower at 5 (at worst by 0.08 eV, for Mg–La at 2.2 Å, or 4% of its energy of 2.11 eV), and the first at 4 (at worst by 0.12 eV, for Br–Zr at 2 Å, or 7.1% of its energy of -1.67 eV). At 24 test geometries of 12 pairs, a much finer grid, exact integrals on the same density, and dropping fewer nearly dependent functions each moved r²SCAN's repulsion by at most 0.004 eV, and at most 0.7%.", "lab_check": "This sort of pair hasn't been checked against measurements, which we have only for pairs of noble gases. Pairs of noble gases missed our check against 26 curves of 14 pairs, which were fitted to the scattering of fast beams between 1954 and 1974, and mostly come from one review (Leonas, Sov. Phys. Usp. 15, 266 (1973)). At the middles of those curves, from 0.4 to 78 eV, r²SCAN's closest approach is off by a mean 5.4% (the mark was 5%, the signed mean is +3.7% and the worst 13%), CCSD(T)'s by 5.4% and the ZBL formula's by 9.7%. In its changes between pairs, of a mean 0.61 Å, r²SCAN is off by 21% (the mark was a third), with the right sign in 219 of the 222 over 0.1 Å.", "doubts": ["All the methods lack spin–orbit coupling, which is strong in W. In rough tests of six pairs with W, Pt, Pb or Bi (smeared r²SCAN without spin, in the double-zeta basis), it raised the repulsion by 8 to 48% at 2 to 5 eV, and moved it by up to 5% near 35 eV, and by at most 0.6% over 200 eV. So the last few eV are probably too low, and the free atom's spin needn't be the real one's.", "Some of these results are doubtful; see the notes after them."], "free_atoms_in_r²SCAN": {"Na": {"spin": 1, "highest_filled_level_eV": -3.11}, "W": {"spin": 6, "highest_filled_level_eV": -4.3}}, "energies_eV": [{"distance_Å": 0.25, "r²SCAN": 7762.9, "LDA": 7751.0, "PBE0": 7761.2, "ωB97M-V": 7763.5, "Hartree–Fock": 7765.0, "ZBL": 8477.7, "Kr–C": 7976.4, "Molière": 8030.4}, {"distance_Å": 0.3, "r²SCAN": 4952.3, "LDA": 4943.1, "PBE0": 4950.8, "ωB97M-V": 4952.8, "Hartree–Fock": 4953.3, "MP2": 4947.4, "CCSD(T)": 4948.8, "ZBL": 5494.4, "Kr–C": 5173.7, "Molière": 5408.7}, {"distance_Å": 0.35, "r²SCAN": 3290.4, "LDA": 3282.7, "PBE0": 3289.3, "ωB97M-V": 3290.7, "Hartree–Fock": 3291.3, "MP2": 3284.9, "CCSD(T)": 3286.5, "ZBL": 3717.0, "Kr–C": 3495.9, "Molière": 3811.3}, {"distance_Å": 0.4, "r²SCAN": 2279.2, "LDA": 2272.2, "PBE0": 2278.4, "ωB97M-V": 2279.6, "Hartree–Fock": 2281.1, "MP2": 2274.1, "CCSD(T)": 2275.9, "ZBL": 2600.4, "Kr–C": 2437.4, "Molière": 2771.8}, {"distance_Å": 0.45, "r²SCAN": 1628.1, "LDA": 1621.5, "PBE0": 1627.4, "ωB97M-V": 1628.5, "Hartree–Fock": 1630.8, "MP2": 1623.6, "CCSD(T)": 1625.4, "ZBL": 1868.9, "Kr–C": 1742.7, "Molière": 2062.0}, {"distance_Å": 0.5, "r²SCAN": 1183.6, "LDA": 1177.7, "PBE0": 1183.1, "ωB97M-V": 1184.0, "Hartree–Fock": 1186.9, "MP2": 1179.6, "CCSD(T)": 1181.3, "ZBL": 1373.1, "Kr–C": 1272.4, "Molière": 1559.8}, {"distance_Å": 0.6, "r²SCAN": 644.6, "LDA": 639.7, "PBE0": 644.3, "ωB97M-V": 644.8, "Hartree–Fock": 647.5, "MP2": 641.2, "CCSD(T)": 642.5, "ZBL": 780.7, "Kr–C": 713.4, "Molière": 924.5}, {"distance_Å": 0.7, "r²SCAN": 369.1, "LDA": 364.9, "PBE0": 368.7, "ωB97M-V": 368.9, "Hartree–Fock": 372.0, "MP2": 366.4, "CCSD(T)": 367.1, "ZBL": 467.7, "Kr–C": 421.5, "Molière": 566.0}, {"distance_Å": 0.8, "r²SCAN": 224.9, "LDA": 221.1, "PBE0": 224.6, "ωB97M-V": 224.5, "Hartree–Fock": 228.0, "MP2": 222.7, "CCSD(T)": 223.3, "ZBL": 291.2, "Kr–C": 258.9, "Molière": 354.3}, {"distance_Å": 0.9, "r²SCAN": 144.3, "LDA": 140.7, "PBE0": 144.0, "ωB97M-V": 143.9, "Hartree–Fock": 147.9, "MP2": 142.6, "CCSD(T)": 143.1, "ZBL": 186.9, "Kr–C": 163.7, "Molière": 225.4}, {"distance_Å": 1.0, "r²SCAN": 95.47, "LDA": 92.07, "PBE0": 95.33, "ωB97M-V": 95.13, "Hartree–Fock": 99.5, "MP2": 94.39, "CCSD(T)": 94.63, "ZBL": 122.9, "Kr–C": 105.9, "Molière": 145.2}, {"distance_Å": 1.1, "r²SCAN": 63.39, "LDA": 60.6, "PBE0": 63.54, "ωB97M-V": 63.35, "Hartree–Fock": 67.16, "MP2": 62.83, "CCSD(T)": 63.03, "ZBL": 82.55, "Kr–C": 69.59, "Molière": 94.51}, {"distance_Å": 1.2, "r²SCAN": 41.84, "LDA": 39.72, "PBE0": 42.01, "ωB97M-V": 41.9, "Hartree–Fock": 45.0, "MP2": 41.67, "CCSD(T)": 41.7, "ZBL": 56.48, "Kr–C": 46.35, "Molière": 62.03}, {"distance_Å": 1.3, "r²SCAN": 28.03, "LDA": 26.2, "PBE0": 28.19, "ωB97M-V": 28.0, "Hartree–Fock": 30.67, "MP2": 27.9, "CCSD(T)": 27.83, "ZBL": 39.3, "Kr–C": 31.18, "Molière": 40.99}, {"distance_Å": 1.4, "r²SCAN": 19.17, "LDA": 17.32, "PBE0": 19.16, "ωB97M-V": 18.81, "Hartree–Fock": 21.17, "MP2": 19.02, "CCSD(T)": 18.82, "ZBL": 27.76, "Kr–C": 21.15, "Molière": 27.25}, {"distance_Å": 1.5, "r²SCAN": 13.22, "LDA": 11.58, "PBE0": 13.21, "ωB97M-V": 12.81, "Hartree–Fock": 14.83, "MP2": 13.1, "CCSD(T)": 12.82, "ZBL": 19.89, "Kr–C": 14.44, "Molière": 18.21}, {"distance_Å": 1.6, "r²SCAN": 9.157, "LDA": 7.925, "PBE0": 9.214, "ωB97M-V": 8.847, "Hartree–Fock": 10.58, "MP2": 9.176, "CCSD(T)": 8.844, "ZBL": 14.44, "Kr–C": 9.914, "Molière": 12.22}, {"distance_Å": 1.8, "r²SCAN": 4.32, "LDA": 3.344, "PBE0": 4.345, "ωB97M-V": 3.951, "Hartree–Fock": 5.625, "MP2": 4.355, "CCSD(T)": 3.971, "ZBL": 7.874, "Kr–C": 4.733, "Molière": 5.57}, {"distance_Å": 2.0, "r²SCAN": 1.846, "LDA": 0.935, "PBE0": 1.822, "ωB97M-V": 1.419, "Hartree–Fock": 3.066, "MP2": 1.867, "CCSD(T)": 1.453, "ZBL": 4.466, "Kr–C": 2.291, "Molière": 2.57}, {"distance_Å": 2.2, "r²SCAN": 0.49, "LDA": -0.384, "PBE0": 0.427, "ωB97M-V": 0.032, "Hartree–Fock": 1.636, "MP2": 0.519, "CCSD(T)": 0.082, "ZBL": 2.614, "Kr–C": 1.121, "Molière": 1.198}, {"distance_Å": 2.4, "r²SCAN": -0.258, "LDA": -1.086, "PBE0": -0.339, "ωB97M-V": -0.715, "Hartree–Fock": 0.812, "MP2": -0.194, "CCSD(T)": -0.649, "ZBL": 1.569, "Kr–C": 0.553, "Molière": 0.563}, {"distance_Å": 2.6, "r²SCAN": -0.647, "LDA": -1.414, "PBE0": -0.727, "ωB97M-V": -1.077, "Hartree–Fock": 0.343, "MP2": -0.536, "CCSD(T)": -1.0, "ZBL": 0.96, "Kr–C": 0.275, "Molière": 0.266}], "closest_approach": {"about": "The turning point of a head-on collision with that energy in the centre-of-mass frame, by interpolating each method's energies.", "values": [{"energy_eV": 1, "distance_Å": {"r²SCAN": 2.11, "LDA": 1.993, "PBE0": 2.103, "ωB97M-V": 2.049, "Hartree–Fock": 2.344, "MP2": 2.113, "CCSD(T)": 2.054, "ZBL": 2.583, "Kr–C": 2.232, "Molière": 2.248}, "formulas'_errors_in_%_of_r²SCAN's_distance": {"ZBL": 22.4, "Kr–C": 5.8, "Molière": 6.5}, "of_the_methods_but_Hartree–Fock": {"spread_in_%_of_r²SCAN's_distance": 5.7, "against_ZBL": "all stop the atoms closer together"}}, {"energy_eV": 3, "distance_Å": {"r²SCAN": 1.891, "LDA": 1.822, "PBE0": 1.891, "ωB97M-V": 1.861, "Hartree–Fock": 2.007, "MP2": 1.893, "CCSD(T)": 1.863, "ZBL": 2.148, "Kr–C": 1.925, "Molière": 1.96}, "formulas'_errors_in_%_of_r²SCAN's_distance": {"ZBL": 13.6, "Kr–C": 1.8, "Molière": 3.6}, "of_the_methods_but_Hartree–Fock": {"spread_in_%_of_r²SCAN's_distance": 3.8, "against_ZBL": "all stop the atoms closer together"}}, {"energy_eV": 10, "distance_Å": {"r²SCAN": 1.576, "LDA": 1.539, "PBE0": 1.577, "ωB97M-V": 1.567, "Hartree–Fock": 1.617, "MP2": 1.576, "CCSD(T)": 1.567, "ZBL": 1.719, "Kr–C": 1.598, "Molière": 1.651}, "formulas'_errors_in_%_of_r²SCAN's_distance": {"ZBL": 9.1, "Kr–C": 1.4, "Molière": 4.7}, "of_the_methods_but_Hartree–Fock": {"spread_in_%_of_r²SCAN's_distance": 2.5, "against_ZBL": "all stop the atoms closer together"}}, {"energy_eV": 30, "distance_Å": {"r²SCAN": 1.283, "LDA": 1.267, "PBE0": 1.284, "ωB97M-V": 1.283, "Hartree–Fock": 1.306, "MP2": 1.282, "CCSD(T)": 1.281, "ZBL": 1.377, "Kr–C": 1.31, "Molière": 1.376}, "formulas'_errors_in_%_of_r²SCAN's_distance": {"ZBL": 7.4, "Kr–C": 2.1, "Molière": 7.3}, "of_the_methods_but_Hartree–Fock": {"spread_in_%_of_r²SCAN's_distance": 1.3, "against_ZBL": "all stop the atoms closer together"}}, {"energy_eV": 100, "distance_Å": {"r²SCAN": 0.989, "LDA": 0.98, "PBE0": 0.988, "ωB97M-V": 0.988, "Hartree–Fock": 0.999, "MP2": 0.986, "CCSD(T)": 0.986, "ZBL": 1.051, "Kr–C": 1.013, "Molière": 1.087}, "formulas'_errors_in_%_of_r²SCAN's_distance": {"ZBL": 6.3, "Kr–C": 2.5, "Molière": 9.9}, "of_the_methods_but_Hartree–Fock": {"spread_in_%_of_r²SCAN's_distance": 0.8, "against_ZBL": "all stop the atoms closer together"}}, {"energy_eV": 300, "distance_Å": {"r²SCAN": 0.74, "LDA": 0.738, "PBE0": 0.74, "ωB97M-V": 0.74, "Hartree–Fock": 0.742, "MP2": 0.739, "CCSD(T)": 0.739, "ZBL": 0.794, "Kr–C": 0.769, "Molière": 0.836}, "formulas'_errors_in_%_of_r²SCAN's_distance": {"ZBL": 7.2, "Kr–C": 3.9, "Molière": 13.0}, "of_the_methods_but_Hartree–Fock": {"spread_in_%_of_r²SCAN's_distance": 0.4, "against_ZBL": "all stop the atoms closer together"}}, {"energy_eV": 1000, "distance_Å": {"r²SCAN": 0.527, "LDA": 0.526, "PBE0": 0.527, "ωB97M-V": 0.527, "Hartree–Fock": 0.527, "MP2": 0.526, "CCSD(T)": 0.527, "ZBL": 0.555, "Kr–C": 0.54, "Molière": 0.585}, "formulas'_errors_in_%_of_r²SCAN's_distance": {"ZBL": 5.3, "Kr–C": 2.6, "Molière": 10.9}, "of_the_methods_but_Hartree–Fock": {"spread_in_%_of_r²SCAN's_distance": 0.2, "against_ZBL": "all stop the atoms closer together"}}, {"energy_eV": 3000, "distance_Å": {"r²SCAN": 0.3621, "LDA": 0.3618, "PBE0": 0.3621, "ωB97M-V": 0.3621, "Hartree–Fock": 0.3622, "MP2": 0.3619, "CCSD(T)": 0.362, "ZBL": 0.3795, "Kr–C": 0.3707, "Molière": 0.3872}, "formulas'_errors_in_%_of_r²SCAN's_distance": {"ZBL": 4.8, "Kr–C": 2.4, "Molière": 6.9}, "of_the_methods_but_Hartree–Fock": {"spread_in_%_of_r²SCAN's_distance": 0.1, "against_ZBL": "all stop the atoms closer together"}}]}, "momentum_transfer_cross_section": {"about": "The classical scattering integral of 1 − cos θ over the impact area, at that energy in the centre-of-mass frame, by our own quadrature. A calculated curve counts only where it's positive, so the pair's attraction is left out. The nuclear stopping is the energy that the moving atom loses to one at rest, integrated over the impact area, and so is that area times half its loss in a head-on collision. It's for the elements' mean masses, and leaves out electronic stopping.", "values": [{"energy_eV": 100, "area_Å²": {"r²SCAN": 3.64, "LDA": 3.57, "PBE0": 3.64, "ωB97M-V": 3.64, "Hartree–Fock": 3.72, "MP2": 3.62, "CCSD(T)": 3.63, "ZBL": 4.1, "Kr–C": 3.79, "Molière": 4.3}, "formulas'_errors_in_%_of_r²SCAN's_area": {"ZBL": 12.6, "Kr–C": 4.2, "Molière": 18.2}, "nuclear_stopping": {"Na on W": {"energy_in_the_laboratory_eV": 113, "eV_Å²": {"r²SCAN": 80.8, "ZBL": 91.1}}, "W on Na": {"energy_in_the_laboratory_eV": 900, "eV_Å²": {"r²SCAN": 646.0, "ZBL": 728.0}}}}, {"energy_eV": 300, "area_Å²": {"r²SCAN": 2.11, "LDA": 2.09, "PBE0": 2.11, "ωB97M-V": 2.11, "Hartree–Fock": 2.13, "MP2": 2.1, "CCSD(T)": 2.1, "ZBL": 2.4, "Kr–C": 2.26, "Molière": 2.65}, "formulas'_errors_in_%_of_r²SCAN's_area": {"ZBL": 14.0, "Kr–C": 6.9, "Molière": 25.4}, "nuclear_stopping": {"Na on W": {"energy_in_the_laboratory_eV": 338, "eV_Å²": {"r²SCAN": 141.0, "ZBL": 160.0}}, "W on Na": {"energy_in_the_laboratory_eV": 2699, "eV_Å²": {"r²SCAN": 1130.0, "ZBL": 1280.0}}}}, {"energy_eV": 1000, "area_Å²": {"r²SCAN": 1.09, "LDA": 1.08, "PBE0": 1.09, "ωB97M-V": 1.09, "Hartree–Fock": 1.09, "MP2": 1.09, "CCSD(T)": 1.09, "ZBL": 1.23, "Kr–C": 1.16, "Molière": 1.37}, "formulas'_errors_in_%_of_r²SCAN's_area": {"ZBL": 12.7, "Kr–C": 6.6, "Molière": 26.3}, "nuclear_stopping": {"Na on W": {"energy_in_the_laboratory_eV": 1125, "eV_Å²": {"r²SCAN": 242.0, "ZBL": 273.0}}, "W on Na": {"energy_in_the_laboratory_eV": 8997, "eV_Å²": {"r²SCAN": 1940.0, "ZBL": 2180.0}}}}, {"energy_eV": 3000, "area_Å²": {"r²SCAN": 0.547, "LDA": 0.546, "PBE0": 0.547, "ωB97M-V": 0.547, "Hartree–Fock": 0.547, "MP2": 0.546, "CCSD(T)": 0.546, "ZBL": 0.602, "Kr–C": 0.574, "Molière": 0.652}, "formulas'_errors_in_%_of_r²SCAN's_area": {"ZBL": 10.2, "Kr–C": 5.0, "Molière": 19.2}, "nuclear_stopping": {"Na on W": {"energy_in_the_laboratory_eV": 3375, "eV_Å²": {"r²SCAN": 365.0, "ZBL": 402.0}}, "W on Na": {"energy_in_the_laboratory_eV": 26990, "eV_Å²": {"r²SCAN": 2920.0, "ZBL": 3210.0}}}}]}, "electronic_states": {"about": "In r²SCAN. The screening is the energy as a share of the bare nuclei's repulsion. The spin is the excess of electrons with one spin over those with the other, or 2S. Where S² is well over S(S + 1), the determinant mixes several spin states, and its spin needn't be the true ground state's. Other methods' spins are given where their lowest configuration's differs. A dipole is positive if the second atom's end is. The next configuration's energy is over the lowest's, and is given only where one that was run lies within 1 eV. It has to differ in its numbers of σ, π, δ or φ electrons, or of doubly filled orbitals.", "values": [{"distance_Å": 0.25, "screening": 0.166, "electrons": "30 σ, 35 π, 16 δ, 4 φ", "spin": 1, "S²": 0.77, "highest_filled_level_eV": -4.51, "dipole_D": 0.72, "next_configuration_eV": 0.77, "starts_tried": 9}, {"distance_Å": 0.3, "screening": 0.127, "electrons": "31 σ, 34 π, 16 δ, 4 φ", "spin": 3, "S²": 3.75, "highest_filled_level_eV": -4.91, "dipole_D": 1.44, "next_configuration_eV": 0.58, "starts_tried": 11}, {"distance_Å": 0.35, "screening": 0.0983, "electrons": "31 σ, 34 π, 16 δ, 4 φ", "spin": 3, "S²": 3.75, "highest_filled_level_eV": -4.87, "dipole_D": 1.2, "next_configuration_eV": 0.82, "starts_tried": 11}, {"distance_Å": 0.4, "screening": 0.0778, "electrons": "31 σ, 34 π, 16 δ, 4 φ", "spin": 3, "S²": 3.75, "highest_filled_level_eV": -4.91, "dipole_D": 0.94, "starts_tried": 11}, {"distance_Å": 0.45, "screening": 0.0625, "electrons": "31 σ, 34 π, 16 δ, 4 φ", "spin": 3, "S²": 3.76, "highest_filled_level_eV": -4.89, "dipole_D": 0.34, "starts_tried": 11}, {"distance_Å": 0.5, "screening": 0.0505, "electrons": "31 σ, 34 π, 16 δ, 4 φ", "spin": 3, "S²": 3.76, "highest_filled_level_eV": -4.83, "dipole_D": -0.53, "starts_tried": 14}, {"distance_Å": 0.6, "screening": 0.033, "electrons": "31 σ, 34 π, 16 δ, 4 φ", "spin": 3, "S²": 3.76, "highest_filled_level_eV": -4.33, "dipole_D": 1.07, "spin_in_other_methods": {"LDA": 1, "PBE0": 1, "ωB97M-V": 1, "CCSD(T)": 1}, "next_configuration_eV": 0.09, "starts_tried": 13}, {"distance_Å": 0.7, "screening": 0.022, "electrons": "32 σ, 33 π, 16 δ, 4 φ", "spin": 1, "S²": 0.81, "highest_filled_level_eV": -3.96, "dipole_D": 0.11, "next_configuration_eV": 0.53, "starts_tried": 12}, {"distance_Å": 0.8, "screening": 0.0154, "electrons": "32 σ, 33 π, 16 δ, 4 φ", "spin": 1, "S²": 0.79, "highest_filled_level_eV": -3.54, "dipole_D": 0.04, "next_configuration_eV": 0.13, "starts_tried": 12}, {"distance_Å": 0.9, "screening": 0.0111, "electrons": "33 σ, 32 π, 16 δ, 4 φ", "spin": 1, "S²": 0.76, "highest_filled_level_eV": -3.42, "dipole_D": 1.49, "next_configuration_eV": 0.18, "starts_tried": 16}, {"distance_Å": 1.0, "screening": 0.00815, "electrons": "32 σ, 33 π, 16 δ, 4 φ", "spin": 1, "S²": 0.79, "highest_filled_level_eV": -2.55, "dipole_D": -2.82, "next_configuration_eV": 0.17, "starts_tried": 19}, {"distance_Å": 1.1, "screening": 0.00595, "electrons": "32 σ, 34 π, 15 δ, 4 φ", "spin": 3, "S²": 3.81, "highest_filled_level_eV": -3.13, "dipole_D": -2.72, "spin_in_other_methods": {"LDA": 1, "ωB97M-V": 1, "Hartree–Fock": 5, "MP2": 1, "CCSD(T)": 1}, "next_configuration_eV": 0.26, "starts_tried": 21}, {"distance_Å": 1.2, "screening": 0.00428, "electrons": "32 σ, 34 π, 15 δ, 4 φ", "spin": 3, "S²": 3.8, "highest_filled_level_eV": -2.87, "dipole_D": -2.39, "spin_in_other_methods": {"Hartree–Fock": 5}, "next_configuration_eV": 0.91, "starts_tried": 18}, {"distance_Å": 1.3, "screening": 0.00311, "electrons": "32 σ, 34 π, 15 δ, 4 φ", "spin": 3, "S²": 3.79, "highest_filled_level_eV": -2.6, "dipole_D": -2.28, "spin_in_other_methods": {"Hartree–Fock": 5}, "next_configuration_eV": 0.46, "starts_tried": 23}, {"distance_Å": 1.4, "screening": 0.00229, "electrons": "32 σ, 35 π, 14 δ, 4 φ", "spin": 3, "S²": 3.86, "highest_filled_level_eV": -2.52, "dipole_D": -2.07, "spin_in_other_methods": {"Hartree–Fock": 5}, "next_configuration_eV": 0.05, "starts_tried": 22}, {"distance_Å": 1.5, "screening": 0.00169, "electrons": "32 σ, 35 π, 14 δ, 4 φ", "spin": 3, "S²": 3.86, "highest_filled_level_eV": -2.77, "dipole_D": -2.17, "spin_in_other_methods": {"Hartree–Fock": 5}, "next_configuration_eV": 0.1, "starts_tried": 20}, {"distance_Å": 1.6, "screening": 0.00125, "electrons": "33 σ, 34 π, 14 δ, 4 φ", "spin": 5, "S²": 8.88, "highest_filled_level_eV": -3.15, "dipole_D": -4.31, "spin_in_other_methods": {"LDA": 3}, "next_configuration_eV": 0.24, "starts_tried": 18}, {"distance_Å": 1.8, "screening": 0.000663, "electrons": "33 σ, 34 π, 14 δ, 4 φ", "spin": 5, "S²": 8.9, "highest_filled_level_eV": -3.81, "dipole_D": -3.34, "next_configuration_eV": 0.9, "starts_tried": 16}, {"distance_Å": 2.0, "screening": 0.000315, "electrons": "33 σ, 34 π, 14 δ, 4 φ", "spin": 5, "S²": 8.9, "highest_filled_level_eV": -3.88, "dipole_D": -3.12, "starts_tried": 17}, {"distance_Å": 2.2, "screening": 9.19e-05, "electrons": "33 σ, 34 π, 14 δ, 4 φ", "spin": 5, "S²": 8.91, "highest_filled_level_eV": -3.8, "dipole_D": -3.25, "starts_tried": 17}, {"distance_Å": 2.4, "screening": -5.28e-05, "electrons": "33 σ, 34 π, 14 δ, 4 φ", "spin": 5, "S²": 8.92, "highest_filled_level_eV": -3.74, "dipole_D": -3.49, "next_configuration_eV": 0.96, "starts_tried": 17}, {"distance_Å": 2.6, "screening": -0.000143, "electrons": "33 σ, 34 π, 14 δ, 4 φ", "spin": 5, "S²": 8.95, "highest_filled_level_eV": -3.63, "dipole_D": -3.72, "next_configuration_eV": 0.89, "starts_tried": 17}]}, "convergence_with_the_basis": [{"distance_Å": 0.35, "r²SCAN_eV": {"double_zeta": 3324.3, "triple_zeta": 3290.4, "quadruple_zeta": 3286.4}, "triple_over_quadruple_in_%": 0.1}, {"distance_Å": 0.7, "r²SCAN_eV": {"double_zeta": 374.4, "triple_zeta": 369.1, "quadruple_zeta": 368.4}, "triple_over_quadruple_in_%": 0.2}, {"distance_Å": 1.3, "r²SCAN_eV": {"double_zeta": 28.43, "triple_zeta": 28.03, "quadruple_zeta": 27.91}, "triple_over_quadruple_in_%": 0.4}, {"distance_Å": 1.8, "r²SCAN_eV": {"double_zeta": 4.349, "triple_zeta": 4.32, "quadruple_zeta": 4.311}, "triple_over_quadruple_in_%": 0.2}], "against_VASP": {"about": "How close VASP's PAW files can come. These are other runs than those above: r²SCAN without spin and with Fermi smearing of 0.3 eV, for the pair and its atoms, so that both codes treat spin and occupations alike. The values are free energies. VASP had its PBE-made files, a cubic box of 11 Å and the stated cutoff. Its error is against PySCF with all electrons, and includes those of its frozen cores, its overlapping spheres, its cutoff and its box, and that of PySCF's basis. The box's reached 3.5% in tests with Cs, at 3 eV. VASP's error is given as a percentage only where the all-electron repulsion is over 3 eV. A null is a run that didn't converge or finish, as VASP's may not where its spheres overlap far.", "values": [{"distance_Å": 0.9, "all_electrons_eV": 141.5, "VASP_eV": {"Na and W at 400 eV": 2.764, "Na_pv and W_sv at 400 eV": 124.3, "Na_sv_GW and W_sv_GW at 900 eV": 180.9}, "error_in_%": {"Na and W at 400 eV": -98.0, "Na_pv and W_sv at 400 eV": -12.2, "Na_sv_GW and W_sv_GW at 900 eV": 27.8}}, {"distance_Å": 1.0, "all_electrons_eV": 92.53, "VASP_eV": {"Na and W at 400 eV": 3.84, "Na_pv and W_sv at 400 eV": 77.0, "Na_sv_GW and W_sv_GW at 900 eV": 111.1}, "error_in_%": {"Na and W at 400 eV": -95.8, "Na_pv and W_sv at 400 eV": -16.8, "Na_sv_GW and W_sv_GW at 900 eV": 20.0}}, {"distance_Å": 1.1, "all_electrons_eV": 60.97, "VASP_eV": {"Na and W at 400 eV": 5.693, "Na_pv and W_sv at 400 eV": 49.6, "Na_sv_GW and W_sv_GW at 900 eV": 68.43}, "error_in_%": {"Na and W at 400 eV": -90.7, "Na_pv and W_sv at 400 eV": -18.6, "Na_sv_GW and W_sv_GW at 900 eV": 12.2}}, {"distance_Å": 1.2, "all_electrons_eV": 40.18, "VASP_eV": {"Na and W at 400 eV": 7.062, "Na_pv and W_sv at 400 eV": 33.04, "Na_sv_GW and W_sv_GW at 900 eV": 42.78}, "error_in_%": {"Na and W at 400 eV": -82.4, "Na_pv and W_sv at 400 eV": -17.8, "Na_sv_GW and W_sv_GW at 900 eV": 6.5}}, {"distance_Å": 1.3, "all_electrons_eV": 26.35, "VASP_eV": {"Na and W at 400 eV": 7.078, "Na_pv and W_sv at 400 eV": 22.69, "Na_sv_GW and W_sv_GW at 900 eV": 27.22}, "error_in_%": {"Na and W at 400 eV": -73.1, "Na_pv and W_sv at 400 eV": -13.9, "Na_sv_GW and W_sv_GW at 900 eV": 3.3}}, {"distance_Å": 1.4, "all_electrons_eV": 17.21, "VASP_eV": {"Na and W at 400 eV": 6.156, "Na_pv and W_sv at 400 eV": 15.89, "Na_sv_GW and W_sv_GW at 900 eV": 17.65}, "error_in_%": {"Na and W at 400 eV": -64.2, "Na_pv and W_sv at 400 eV": -7.7, "Na_sv_GW and W_sv_GW at 900 eV": 2.5}}, {"distance_Å": 1.5, "all_electrons_eV": 11.24, "VASP_eV": {"Na and W at 400 eV": 4.977, "Na_pv and W_sv at 400 eV": 11.13, "Na_sv_GW and W_sv_GW at 900 eV": 11.64}, "error_in_%": {"Na and W at 400 eV": -55.7, "Na_pv and W_sv at 400 eV": -0.9, "Na_sv_GW and W_sv_GW at 900 eV": 3.5}}, {"distance_Å": 1.6, "all_electrons_eV": 7.355, "VASP_eV": {"Na and W at 400 eV": 3.831, "Na_pv and W_sv at 400 eV": 7.678, "Na_sv_GW and W_sv_GW at 900 eV": 7.743}, "error_in_%": {"Na and W at 400 eV": -47.9, "Na_pv and W_sv at 400 eV": 4.4, "Na_sv_GW and W_sv_GW at 900 eV": 5.3}}, {"distance_Å": 1.8, "all_electrons_eV": 3.114, "VASP_eV": {"Na and W at 400 eV": 1.997, "Na_pv and W_sv at 400 eV": 3.315, "Na_sv_GW and W_sv_GW at 900 eV": 3.359}, "error_in_%": {"Na and W at 400 eV": -35.9, "Na_pv and W_sv at 400 eV": 6.4, "Na_sv_GW and W_sv_GW at 900 eV": 7.9}}, {"distance_Å": 2.0, "all_electrons_eV": 1.085, "VASP_eV": {"Na and W at 400 eV": 0.722, "Na_pv and W_sv at 400 eV": 1.125, "Na_sv_GW and W_sv_GW at 900 eV": 1.222}}, {"distance_Å": 2.2, "all_electrons_eV": -0.025, "VASP_eV": {"Na and W at 400 eV": -0.154, "Na_pv and W_sv at 400 eV": -0.015, "Na_sv_GW and W_sv_GW at 900 eV": 0.061}}]}, "notes_on_the_results": {"doubts": ["At 1.6, 1.8, 2, 2.2, 2.4, 2.6 Å a coupled-cluster amplitude is over 0.25, so one determinant describes the pair poorly, and MP2 and CCSD(T) are less sure there."]}, "run_times": ["a free atom's levels in PySCF, in r²SCAN and then Hartree–Fock, to choose its frozen core, 2 runs (1 atoms): 3 to 18 s each on 16 vCPUs (AMD EPYC).", "all-electron runs of a free atom in PySCF: a search of its configurations in r²SCAN, and then LDA, PBE0, ωB97M-V, Hartree–Fock, MP2 and CCSD(T), 2 runs (1 atoms): 14 to 309 s each on 16 vCPUs (AMD EPYC).", "all-electron runs of the pair at each distance in PySCF: a search of its configurations in r²SCAN, and then LDA, PBE0, ωB97M-V, Hartree–Fock, MP2 and CCSD(T) (2 atoms): 6,123 s on 32 vCPUs (AMD EPYC).", "a search of the pair's configurations, in all-electron Hartree–Fock in PySCF (2 atoms): 2,664 s on 16 vCPUs (AMD EPYC).", "all-electron runs of a free atom in PySCF, from each high-spin filling of its s and d orbitals: r²SCAN, LDA, PBE0, ωB97M-V, Hartree–Fock, MP2 and CCSD(T) (1 atoms): 292 s on 16 vCPUs (Intel Xeon).", "all-electron r²SCAN single points without spin in PySCF, of the pair and its atoms (2 atoms): 155 s on 16 vCPUs (AMD EPYC)."]}